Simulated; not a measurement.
{"formula": "BiAuO2", "space_group": "P2_1/m", "property": "relaxed structure and formation energy", "method": {"name": "r²SCAN", "program": "dft", "known_error": "On layered and molecular crystals in our tests, it missed measured formation enthalpies by 0.09 eV per atom on average, and without dispersion forces made volumes 4% too large. Its competing phases and elements may have used any of our builds. Put on one zero, their energies agreed within 0.13 meV per atom in nine of ten, but about one magnetic run in fifty ended in another state."}, "notes": ["A learned potential took the relaxation's first steps, and DFT finished it. No distortion of lower symmetry was looked for, except any that an order of spins or orbitals brings, so the crystal may be unstable against one.", "The values with spin–orbit coupling rest on a further run, with no atom moved. All the others leave it out. In our tests on four compounds of Pb, formation energies lay 0.12 eV per atom below measured enthalpies on average without the coupling, and 0.03 below with it.", "The hull is built from a list of measured and predicted phases of these elements, in the same method. Most of those were relaxed by a learned potential and then loosely by DFT, which in a few left the potential's cell as it was.", "In our tests the cohesive energies of 22 transition metals missed by 0.4 eV per atom on average, and a compound carries its elements' errors in proportion.", "Without spin–orbit coupling, which lowers free atoms of Tl, Pb, Bi and Po, the cohesive energy is too high.", "A label such as O1 counts that element's sites, in the structure's order.", "The formation energy is relative to rhombohedral Bi, fcc Au and O₂ molecules.", "The relaxed crystal is itself among the listed phases, one from the Materials Project.", "In our tests on compounds of Rh, Ir, Pd, Pt or Au with oxygen or a halogen, the gap in r²SCAN was typically 30 to 50% narrower than HSE06's, which may itself be too wide.", "With spin–orbit coupling a gap in r²SCAN is usually too narrow, so it needn't be nearer the real one than the gap without."], "caution": "Some of these results are doubtful; see the notes after them.", "structure": {"cell": {"a": 6.435, "b": 3.612, "c": 6.717, "beta": 116.11}, "sites": [["Bi", "2e", 0.0695, 0.25, 0.2657], ["Au", "2e", 0.4706, 0.25, 0.8115], ["O", "2e", 0.1215, 0.25, 0.6925], ["O", "2e", 0.8172, 0.25, 0.9171]], "relaxed_in": "r²SCAN", "before_relaxation": {"source": "a calculated one from the Materials Project", "space_group": "P2_1/m", "cell": {"a": 6.551, "b": 3.684, "c": 6.701, "beta": 115.78}, "sites": [["Bi", "2e", 0.0636, 0.25, 0.2655], ["Au", "2e", 0.4722, 0.25, 0.8066], ["O", "2e", 0.1259, 0.25, 0.6889], ["O", "2e", 0.8158, 0.25, 0.9073]]}}, "values": {"formation_energy_eV_per_atom": -0.818, "energy_above_hull_meV_per_atom": 49, "cohesive_energy_eV_per_atom": 3.66, "band_gap_eV": 1.31, "gap_is_direct": false, "least_direct_gap_eV": 1.9, "density_g_per_cm3": 10.37, "volume_Å3_per_atom": 17.52, "magnetic_order": "none", "formation_energy_with_spin_orbit_eV_per_atom": -0.699, "band_gap_with_spin_orbit_eV": 1.05, "least_direct_gap_with_spin_orbit_eV": 1.67, "dimensions_of_bonding": 2, "is_polar": false, "nearest_neighbours_Å": {"Au–O": 2.02, "Bi–O": 2.18}, "neighbours": {"Bi": "6 O at 2.18 to 2.74 Å", "Au": "2 O at 2.02 and 2.03 Å (178° apart) and 2 Au at 3.00 Å", "O1": "1 Au at 2.03 Å and 3 Bi (2 at 2.27 and 1 at 2.74 Å)", "O2": "1 Au at 2.02 Å and 3 Bi (1 at 2.18 and 2 at 2.47 Å)"}, "shortest_distances_of_other_pairs_Å": {"Bi–Au": 3.43, "Bi–Bi": 3.61}, "lowest_mixture_of_other_formulas": [{"formula": "Bi4Au2O9", "space_group": "Pbca", "share_of_atoms": 0.625, "formation_energy_eV_per_atom": -0.959, "structure_is_from": "the Materials Project"}, {"formula": "Bi2O3", "space_group": "P2_1/c", "share_of_atoms": 0.208, "formation_energy_eV_per_atom": -1.284, "structure_is_from": "the Materials Project"}, {"formula": "Au", "share_of_atoms": 0.167}], "energy_above_that_mixture_meV_per_atom": 49}, "notes_on_the_results": {"notes": ["Through its 6 O, Bi shares edges with 6 Bi. That count leaves out Au.", "The strongest bonds, judged by their lengths, form layers, and the shortest contact between those is Bi–O at 2.74 Å.", "Learned potentials relaxed some other structures of this formula and put them higher, and DFT didn't calculate them, so one may still be lower. The nearest is in space group Immm, and is estimated to lie about 30 meV per atom higher.", "No moments survive from a start with parallel spins.", "The band gap is indirect, from a point near k = (0.49, 0.38, −0.48) to the zone-boundary point k = (0.5, 0, 0). The least direct gap lies at a point near k = (0, 0.38, 0.5). Here k is in the reciprocal axes of the conventional cell."]}, "run_times": {"relaxation_and_ground_state": ["The learned potential PET-MAD, first guess at the structure, which DFT may not use (8 atoms): 17 s on 4 vCPUs (Intel Xeon).", "r²SCAN single point, 2 runs (8 atoms): 5 s (48 k-points) and 7 s (64 k-points, spin-polarised) on 4 vCPUs (Intel Xeon 6975P-C).", "r²SCAN relaxation, 2 runs (8 atoms): 13 s (64 k-points, 9 steps) and 25 s (270 k-points, 2 steps) on 4 vCPUs (Intel Xeon).", "r²SCAN single point with band energies, 4 runs (8 atoms, 64 k-points): from 5 s (bands at 15 k-points) to 9 s (bands at 33 k-points) on 4 vCPUs, summing to 29 s.", "r²SCAN+SOC single point with band energies, 2 runs (8 atoms, 48 k-points): 13 s (bands at 15 k-points) and 15 s (with a search for the band edges over many further k-points) on 4 vCPUs (Intel Xeon 6975P-C).", "Together these used 8.3 vCPU-minutes."]}}